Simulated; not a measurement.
{"material": "β-Al₀.₇₅In₀.₂₅GaO₃/β-AlIn₀.₅Ga₀.₅O₃ on β-Al₀.₇₅In₀.₂₅GaO₃(001)", "family": "junctions of β-Ga₂O₃'s alloys", "design": {"substrate": "beta-Al0.75In0.25GaO3", "face": "001", "first": "beta-Al0.75In0.25GaO3", "second": "beta-AlIn0.5Ga0.5O3"}, "junction": "β-Al₀.₇₅In₀.₂₅GaO₃/β-AlIn₀.₅Ga₀.₅O₃ on β-Al₀.₇₅In₀.₂₅GaO₃(001)", "structure": "β-gallia", "substrate": "β-Al₀.₇₅In₀.₂₅GaO₃", "face": "(001)", "method": {"program": "dft", "version": "0.2.0 for most permittivities and relaxations of superlattices", "settings": "PAW at 520 eV. Each layer is relaxed in r²SCAN as a strained bulk crystal. Its band edges are those of a dielectric-dependent hybrid, which is PBE0 with its share of exact exchange set once to the inverse of the layer's electronic permittivity in r²SCAN. r²SCAN adds the shifts from a finer k-mesh and from spin–orbit coupling. The potentials at the atoms of an r²SCAN superlattice line up the two layers, whose middles are held while the interfaces relax, and the barriers are the mean of its two interfaces'."}, "check_against_measurements": {"summary": "The barrier for electrons was compared with 10 measured junctions of β-(Al,Ga)₂O₃ on β-Ga₂O₃ (Bhuiyan et al., 2020, 2021 and 2023; Wakabayashi et al., 2018), each a valence offset from photoemission plus measured gaps, with up to 52% Al, which was rounded to eighths. Its mean error was 0.07 eV in a value and 0.12 eV in a change between two junctions, but nine of the ten come from one laboratory and are uncertain by 0.15 to 0.2 eV, and four are on (100), which isn't offered here since its calculated value depends by up to 0.2 eV on where the alloy's cell is cut. The barrier for holes, on which the type of alignment rests, failed its check, and the face's effect, alloys with In or more Al, other substrates and the gaps are unchecked.", "properties": {"barrier for electrons": {"bar": "met", "least_change_taken_as_resolved": "0.2 eV"}}, "failed": {"barrier for holes": "an error in a change of 0.133 eV, against a bar of 0.06 and 0.125 for predicting no change"}}, "warnings": "An alloy is one small ordered cell, the interfaces are undoped, and the atoms don't vibrate. Whether a layer could be grown, or would relax its strain, separate or take another structure, is untested.", "definitions": "The barrier for electrons is the second layer's conduction edge less the first's, and that for holes is the first's valence edge less the second's. Of the four methods, the last is the result, and the only one that the check against measurements speaks of. The substrate only sets the lattice in the plane. Strain is positive under tension, against a lattice that in an alloy is interpolated linearly between calculated ones.", "barriers_from_the_first_layer_into_the_second_eV": {"r²SCAN": {"electrons": -0.239, "holes": -0.109}, "HSE06": {"electrons": -0.275, "holes": -0.118}, "dielectric-dependent hybrid": {"electrons": -0.27, "holes": -0.085}, "that hybrid with spin–orbit coupling": {"electrons": -0.27, "holes": -0.085}}, "calculated_alignment": "between straddling and staggered, as one barrier is under 0.1 eV", "layers": [{"material": "β-Al₀.₇₅In₀.₂₅GaO₃", "is_an_ordered_model_of_an_alloy": true, "strains_along_the_cell_vectors_in_the_plane_percent": [0.0, 0.0], "principal_strains_in_the_plane_percent": [0.0, 0.0], "strain_along_the_growth_percent": 0.18, "mean_bonds_A": {"In–O": 2.134, "Al–O": 1.952, "Ga–O in tetrahedra": 1.848}, "electronic_permittivity_r2scan": 3.5, "share_of_exact_exchange": 0.286, "orbitals_of_the_edges_r2scan": {"valence": {"O 2p": 0.982, "Ga 3d": 0.009}, "conduction": {"O 2s": 0.293, "O 2p": 0.071, "In 5s": 0.152, "Al 3s": 0.125, "Ga 4s": 0.345, "Ga 4p": 0.008}}, "gap_eV": {"r²SCAN": 3.298, "HSE06": 4.402, "dielectric-dependent hybrid": 5.495, "that hybrid with spin–orbit coupling": 5.496}, "structure_before_relaxing_A": {"symbols": ["O", "O", "O", "O", "O", "O", "O", "O", "O", "O", "O", "O", "In", "Al", "Al", "Al", "Ga", "Ga", "Ga", "Ga"], "cell": [[12.268, 0.0, 0.0], [0.0, 3.037, 0.0], [-1.343098, 0.0, 5.632068]], "positions": [[1.876479, 0.0, 0.619527], [8.010479, 1.5185, 0.619527], [5.739752, 0.0, 1.447441], [11.873752, 1.5185, 1.447441], [9.558702, 0.0, 2.461214], [3.424702, 1.5185, 2.461214], [1.3662, 0.0, 3.170854], [7.5002, 1.5185, 3.170854], [5.18515, 0.0, 4.184626], [-0.94885, 1.5185, 4.184626], [9.048423, 0.0, 5.01254], [2.914423, 1.5185, 5.01254], [7.675147, 0.0, 1.768469], [1.541147, 1.5185, 1.768469], [3.249755, 0.0, 3.863598], [9.383755, 1.5185, 3.863598], [10.888545, 0.0, 1.154574], [4.754545, 1.5185, 1.154574], [0.036357, 0.0, 4.477494], [6.170357, 1.5185, 4.477494]]}, "structure_after_relaxing_A": {"symbols": ["O", "O", "O", "O", "O", "O", "O", "O", "O", "O", "O", "O", "In", "Al", "Al", "Al", "Ga", "Ga", "Ga", "Ga"], "cell": [[12.268, 0.0, 0.0], [0.0, 3.037, 0.0], [-1.369563, 0.0, 5.642331]], "positions": [[1.861829, 0.0, 0.683848], [8.062135, 1.5185, 0.451186], [5.5535, 0.0, 1.359284], [11.971689, 1.5185, 1.501123], [9.686109, 0.0, 2.592343], [3.311747, 1.5185, 2.449983], [1.364576, 0.0, 3.170517], [7.57182, 1.5185, 3.338657], [5.041604, 0.0, 4.09301], [-0.943006, 1.5185, 4.246213], [9.199362, 0.0, 5.063364], [2.867673, 1.5185, 4.898256], [7.639539, 0.0, 1.792389], [1.513563, 1.5185, 1.808799], [3.178093, 0.0, 3.793542], [9.477558, 1.5185, 3.965351], [10.966855, 0.0, 1.219566], [4.561281, 1.5185, 1.057844], [0.054026, 0.0, 4.528783], [6.044414, 1.5185, 4.409256]]}}, {"material": "β-AlIn₀.₅Ga₀.₅O₃", "is_an_ordered_model_of_an_alloy": true, "strains_along_the_cell_vectors_in_the_plane_percent": [-1.02, -1.01], "principal_strains_in_the_plane_percent": [-1.02, -1.01], "strain_along_the_growth_percent": 1.1, "mean_bonds_A": {"In–O": 2.129, "Al–O": 1.968, "Al–O in tetrahedra": 1.788, "Ga–O in tetrahedra": 1.828}, "electronic_permittivity_r2scan": 3.44, "share_of_exact_exchange": 0.291, "orbitals_of_the_edges_r2scan": {"valence": {"O 2s": 0.005, "O 2p": 0.97, "Al 3p": 0.017}, "conduction": {"O 2s": 0.266, "O 2p": 0.131, "In 5s": 0.241, "In 5p": 0.022, "Al 3s": 0.102, "Al 3p": 0.01, "Ga 4s": 0.226}}, "gap_eV": {"r²SCAN": 2.95, "HSE06": 4.009, "dielectric-dependent hybrid": 5.14, "that hybrid with spin–orbit coupling": 5.142}, "structure_before_relaxing_A": {"symbols": ["O", "O", "O", "O", "O", "O", "O", "O", "O", "O", "O", "O", "In", "Al", "In", "Al", "Al", "Ga", "Al", "Ga"], "cell": [[12.268, 0.0, 0.0], [0.0, 3.037, 0.0], [-1.312766, 0.0, 5.705746]], "positions": [[1.879816, 0.0, 0.627632], [8.013816, 1.5185, 0.627632], [5.747547, 0.0, 1.466377], [11.881547, 1.5185, 1.466377], [9.571957, 0.0, 2.493411], [3.437957, 1.5185, 2.493411], [1.383277, 0.0, 3.212335], [7.517277, 1.5185, 3.212335], [5.207687, 0.0, 4.239369], [-0.926313, 1.5185, 4.239369], [9.075419, 0.0, 5.078114], [2.941419, 1.5185, 5.078114], [7.684672, 0.0, 1.791604], [1.550672, 1.5185, 1.791604], [3.270563, 0.0, 3.914142], [9.404563, 1.5185, 3.914142], [10.894763, 0.0, 1.169678], [4.760763, 1.5185, 1.169678], [0.060471, 0.0, 4.536068], [6.194471, 1.5185, 4.536068]]}, "structure_after_relaxing_A": {"symbols": ["O", "O", "O", "O", "O", "O", "O", "O", "O", "O", "O", "O", "In", "Al", "In", "Al", "Al", "Ga", "Al", "Ga"], "cell": [[12.268, 0.0, 0.0], [0.0, 3.037, 0.0], [-1.273757, 0.0, 5.733223]], "positions": [[1.665449, 0.0, 0.56288], [8.182614, 1.5185, 0.57623], [5.65226, 0.0, 1.465025], [11.828274, 1.5185, 1.431677], [9.81153, -0.0, 2.6168], [3.24954, 1.5185, 2.284771], [1.182713, 0.0, 3.116423], [7.744703, 1.5185, 3.448452], [5.341983, -0.0, 4.268198], [-0.834031, 1.5185, 4.301546], [9.328794, -0.0, 5.170343], [2.811629, 1.5185, 5.156993], [7.755109, 0.0, 1.919057], [1.379412, 1.5185, 1.688326], [3.239134, -0.0, 3.814165], [9.614831, 1.5185, 4.044896], [10.956284, -0.0, 1.196947], [4.674922, 1.5185, 1.118205], [0.037959, 0.0, 4.536275], [6.319321, 1.5185, 4.615018]]}}], "superlattice": {"thicknesses_A": {"β-Al₀.₇₅In₀.₂₅GaO₃": 14.1, "β-AlIn₀.₅Ga₀.₅O₃": 14.3}, "atoms_held": [1, 4, 7, 10, 13, 16, 19, 21, 23, 25, 26, 28, 31, 34, 37, 39, 41, 44, 46, 48, 51, 53, 54, 56, 58, 60, 63, 66, 69, 72, 75, 78, 80, 82, 85, 88, 91, 93, 95, 98], "structure_before_relaxing_A": {"symbols": ["O", "O", "O", "O", "O", "O", "O", "O", "O", "O", "O", "O", "O", "O", "O", "O", "O", "O", "O", "O", "O", "O", "O", "O", "O", "O", "O", "O", "O", "O", "In", "In", "In", "Al", "Al", "Al", "Al", "Al", "Al", "Al", "Ga", "Ga", "Ga", "Ga", "Ga", "Ga", "Ga", "Ga", "Ga", "Ga", "O", "O", "O", "O", "O", "O", "O", "O", "O", "O", "O", "O", "O", "O", "O", "O", "O", "O", "O", "O", "O", "O", "O", "O", "O", "O", "O", "O", "O", "O", "In", "In", "Al", "Al", "In", "In", "In", "Al", "Al", "Al", "Al", "Al", "Ga", "Ga", "Al", "Al", "Al", "Ga", "Ga", "Ga"], "cell": [[12.268, 0.0, 0.0], [0.0, 3.037, 0.0], [5.6597, 0.0, 28.438885]], "positions": [[1.861829, 0.0, 0.683848], [12.760266, 0.0, 6.326179], [11.390703, 0.0, 11.96851], [8.062135, 1.5185, 0.451186], [6.692572, 1.5185, 6.093517], [5.323009, 1.5185, 11.735848], [5.5535, 0.0, 1.359284], [4.183937, 0.0, 7.001615], [2.814374, 0.0, 12.643946], [11.971689, 1.5185, 1.501123], [10.602126, 1.5185, 7.143454], [9.232563, 1.5185, 12.785785], [9.686109, 0.0, 2.592343], [8.316546, 0.0, 8.234674], [6.946983, 0.0, 13.877005], [3.311747, 1.5185, 2.449983], [1.942184, 1.5185, 8.092314], [12.840621, 1.5185, 13.734645], [1.364576, 0.0, 3.170517], [12.263013, 0.0, 8.812848], [7.57182, 1.5185, 3.338657], [6.202257, 1.5185, 8.980988], [5.041604, 0.0, 4.09301], [3.672041, 0.0, 9.735341], [11.324994, 1.5185, 4.246213], [9.955431, 1.5185, 9.888544], [9.199362, 0.0, 5.063364], [7.829799, 0.0, 10.705695], [2.867673, 1.5185, 4.898256], [13.76611, 1.5185, 10.540587], [7.639539, 0.0, 1.792389], [6.269976, 0.0, 7.43472], [4.900413, 0.0, 13.077051], [1.513563, 1.5185, 1.808799], [12.412, 1.5185, 7.45113], [11.042437, 1.5185, 13.093461], [3.178093, 0.0, 3.793542], [14.07653, 0.0, 9.435873], [9.477558, 1.5185, 3.965351], [8.107995, 1.5185, 9.607682], [10.966855, 0.0, 1.219566], [9.597292, 0.0, 6.861897], [8.227729, 0.0, 12.504228], [4.561281, 1.5185, 1.057844], [3.191718, 1.5185, 6.700175], [14.090155, 1.5185, 12.342506], [12.322026, 0.0, 4.528783], [10.952463, 0.0, 10.171114], [6.044414, 1.5185, 4.409256], [4.674851, 1.5185, 10.051587], [9.872663, 0.0, 17.535319], [8.598906, 0.0, 23.268542], [4.121828, 1.5185, 17.548669], [15.116071, 1.5185, 23.281892], [13.859474, 0.0, 18.437464], [12.585717, 0.0, 24.170687], [7.767488, 1.5185, 18.404116], [6.493731, 1.5185, 24.137339], [5.750744, 0.0, 19.589239], [16.744987, 0.0, 25.322462], [11.456754, 1.5185, 19.25721], [10.182997, 1.5185, 24.990433], [10.663684, 0.0, 14.355639], [9.389927, 0.0, 20.088862], [8.11617, 0.0, 25.822085], [4.957674, 1.5185, 14.687668], [15.951917, 1.5185, 20.420891], [14.67816, 1.5185, 26.154114], [14.822954, 0.0, 15.507414], [13.549197, 0.0, 21.240637], [12.27544, 0.0, 26.97386], [8.64694, 1.5185, 15.540762], [7.373183, 1.5185, 21.273985], [6.099426, 1.5185, 27.007208], [6.541765, 0.0, 16.409559], [5.268008, 0.0, 22.142782], [16.262251, 0.0, 27.876005], [12.2926, 1.5185, 16.396209], [11.018843, 1.5185, 22.129432], [9.745086, 1.5185, 27.862655], [15.962323, 0.0, 18.891496], [14.688566, 0.0, 24.624719], [9.586626, 1.5185, 18.660765], [8.312869, 1.5185, 24.393988], [12.720105, 0.0, 15.053381], [11.446348, 0.0, 20.786604], [10.172591, 0.0, 26.519827], [6.827802, 1.5185, 15.284112], [5.554045, 1.5185, 21.017335], [16.548288, 1.5185, 26.750558], [6.895498, 0.0, 18.169386], [5.621741, 0.0, 23.902609], [12.882136, 1.5185, 18.090644], [11.608379, 1.5185, 23.823867], [9.51893, 0.0, 15.775491], [8.245173, 0.0, 21.508714], [6.971416, 0.0, 27.241937], [3.532292, 1.5185, 15.854234], [14.526535, 1.5185, 21.587457], [13.252778, 1.5185, 27.32068]]}, "structure_after_relaxing_A": {"symbols": ["O", "O", "O", "O", "O", "O", "O", "O", "O", "O", "O", "O", "O", "O", "O", "O", "O", "O", "O", "O", "O", "O", "O", "O", "O", "O", "O", "O", "O", "O", "In", "In", "In", "Al", "Al", "Al", "Al", "Al", "Al", "Al", "Ga", "Ga", "Ga", "Ga", "Ga", "Ga", "Ga", "Ga", "Ga", "Ga", "O", "O", "O", "O", "O", "O", "O", "O", "O", "O", "O", "O", "O", "O", "O", "O", "O", "O", "O", "O", "O", "O", "O", "O", "O", "O", "O", "O", "O", "O", "In", "In", "Al", "Al", "In", "In", "In", "Al", "Al", "Al", "Al", "Al", "Ga", "Ga", "Al", "Al", "Al", "Ga", "Ga", "Ga"], "cell": [[12.268, 0.0, 0.0], [0.0, 3.037, 0.0], [5.6597, 0.0, 28.438885]], "positions": [[1.748935, -0.0, 0.598339], [12.760266, 0.0, 6.326179], [11.334833, -0.0, 11.94981], [8.205089, 1.5185, 0.528377], [6.692572, 1.5185, 6.093517], [5.302767, 1.5185, 11.756369], [5.608588, 0.0, 1.352743], [4.183937, 0.0, 7.001615], [2.849201, 0.0, 12.71285], [11.926144, 1.5185, 1.509206], [10.602126, 1.5185, 7.143454], [9.187807, 1.5185, 12.723405], [9.704487, 0.0, 2.61705], [8.316546, 0.0, 8.234674], [6.997855, 0.0, 13.903353], [3.280198, 1.5185, 2.44461], [1.942184, 1.5185, 8.092314], [12.818841, 1.5185, 13.5789], [1.34958, -0.0, 3.15325], [12.263013, 0.0, 8.812848], [7.576183, 1.5185, 3.358945], [6.202257, 1.5185, 8.980988], [5.034309, -0.0, 4.070694], [3.672041, 0.0, 9.735341], [11.328326, 1.5185, 4.269922], [9.955431, 1.5185, 9.888544], [9.199362, 0.0, 5.063364], [7.801706, -0.0, 10.687212], [2.867673, 1.5185, 4.898256], [13.788093, 1.5185, 10.533784], [7.676478, 0.0, 1.836699], [6.269976, 0.0, 7.43472], [4.957804, 0.0, 13.121695], [1.476934, 1.5185, 1.734604], [12.412, 1.5185, 7.45113], [10.970522, 1.5185, 13.053764], [3.142618, -0.0, 3.790134], [14.07653, 0.0, 9.435873], [9.499245, 1.5185, 3.974121], [8.107995, 1.5185, 9.607682], [10.943804, -0.0, 1.192094], [9.597292, 0.0, 6.861897], [8.205533, -0.0, 12.481978], [4.59023, 1.5185, 1.148934], [3.191718, 1.5185, 6.700175], [14.164708, 1.5185, 12.306572], [12.322026, 0.0, 4.528783], [10.942047, -0.0, 10.158419], [6.044414, 1.5185, 4.409256], [4.68244, 1.5185, 10.056405], [9.876855, 0.0, 17.545822], [8.598906, 0.0, 23.268542], [4.164181, 1.5185, 17.565113], [15.116071, 1.5185, 23.281892], [13.859474, 0.0, 18.437464], [12.589893, -0.0, 24.151224], [7.767488, 1.5185, 18.404116], [6.492128, 1.5185, 24.141294], [5.750744, 0.0, 19.589239], [16.756297, 0.0, 25.318894], [11.456754, 1.5185, 19.25721], [10.188942, 1.5185, 25.000565], [10.732845, 0.0, 14.423746], [9.389927, 0.0, 20.088862], [8.11695, -0.0, 25.821192], [4.974149, 1.5185, 14.666597], [15.951917, 1.5185, 20.420891], [14.687498, 1.5185, 26.128191], [14.881194, 0.0, 15.550648], [13.549197, 0.0, 21.240637], [12.278365, -0.0, 26.935867], [8.658298, 1.5185, 15.540436], [7.373183, 1.5185, 21.273985], [6.125719, 1.5185, 27.046389], [6.537758, 0.0, 16.42166], [5.268008, 0.0, 22.142782], [16.265069, -0.0, 27.814679], [12.312689, 1.5185, 16.412221], [11.018843, 1.5185, 22.129432], [9.682822, 1.5185, 27.871029], [15.962323, 0.0, 18.891496], [14.683108, -0.0, 24.615193], [9.586626, 1.5185, 18.660765], [8.315829, 1.5185, 24.400969], [12.808726, 0.0, 15.097667], [11.446348, 0.0, 20.786604], [10.168551, 0.0, 26.541154], [6.82512, 1.5185, 15.30315], [5.554045, 1.5185, 21.017335], [16.577848, 1.5185, 26.709899], [6.892966, 0.0, 18.179629], [5.621741, 0.0, 23.902609], [12.885464, 1.5185, 18.105683], [11.608379, 1.5185, 23.823867], [9.53862, 0.0, 15.793266], [8.245173, 0.0, 21.508714], [7.012116, 0.0, 27.274503], [3.589864, 1.5185, 15.866789], [14.526535, 1.5185, 21.587457], [13.254586, 1.5185, 27.283283]]}}, "run_times": ["r²SCAN relaxation of a strained layer in the DFT code, 2 runs (20 atoms): 33 to 50 s each on 16 vCPUs (AMD EPYC).", "r²SCAN bands and permittivity of a strained layer in the DFT code, 2 runs (20 atoms): 78 to 148 s each on 16 vCPUs (AMD EPYC, Intel Xeon).", "r²SCAN, HSE06, dielectric-dependent hybrid and spin–orbit levels of a strained layer in the DFT code, 2 runs (20 atoms): 68 to 171 s each on 16 vCPUs (AMD EPYC, Intel Xeon).", "r²SCAN relaxation of the superlattice (100 atoms): 88 s on 16 vCPUs (AMD EPYC)."]}